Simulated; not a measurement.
{"formula": "BiF5", "space_group": "I4/m", "property": "point defect", "of": {"defect": "Zr on Bi's site"}, "method": {"name": "r²SCAN+rVV10 supercell at one k-point, searched from several starting structures in PBEsol, relaxed in VASP, given its energies by single points in our DFT code, corrected for its size, and set against HSE06's band edges", "program": "VASP 6.6.1 for the supercells' structures, with our DFT code for their energies, our DFT code for the band edges and the permittivity, and pydefect 0.10.1 for the correction", "known_error": "Twenty-four acceptors' levels were 0.26 eV from measured ones on average, and mostly too deep; formation energies were 0.5 eV off for Schottky and Frenkel pairs, nearly all in halides, and a like calculation of neutral oxygen vacancies was 0.8 eV off. All those tests but the oxygen vacancies' had VASP's energies for the supercells, and not our DFT code's. The cells weren't relaxed again in our DFT code, which would usually change the energies only slightly. A capture's relaxation and emission peak are more sensitive to that."}, "notes": ["Charges from +1 to −1 were calculated, in a supercell of 60 atoms whose images lie 9.9 Å apart. There, at one mean-value k-point, away from Γ, VASP relaxed ten defect structures with PBEsol, and then, with r²SCAN+rVV10, the best at each charge that the defect held. A relaxation stops, often at its first step in the second functional, once it is predicted to gain under 4 meV more in the first or 8 meV in the second, and that gain is counted. One that runs out of steps may have up to 50 meV left. The size correction (after Kumagai and Oba) uses a static permittivity of 4.3 to 12.9 by axis.", "Where Zr has a partly filled d or f shell, its levels are less sure, since r²SCAN misplaces such a shell.", "The remaining notes are on the crystal's structure and ground state.", "The gap of a halide in r²SCAN+rVV10 is typically 25 to 35% too narrow, by our tests."], "caution": "Some of these results are doubtful; see the notes after them.", "structure": {"cell": {"a": 6.29, "c": 4.26}, "sites": [["Bi", "2a", 0, 0, 0], ["F", "2b", 0, 0, 0.5], ["F", "8h", 0.1019, 0.2955, 0]], "relaxed_in": "r²SCAN+rVV10", "starting_structure": "a measured one from the Crystallography Open Database"}, "values": {"host_band_gap_eV": 4.11, "stable_charges": [1, 0, -1], "transition_levels": [{"charges": "+1/0", "above_valence_band_eV": 1.22, "below_conduction_band_eV": 2.89}, {"charges": "0/-1", "above_valence_band_eV": 2.77, "below_conduction_band_eV": 1.34}], "formation_energy_with_fermi_level_at_valence_band_top_eV": {"+1": null, "0": 1.99, "-1": 4.76}, "formation_energy_with_fermi_level_in_mid_gap_eV": 1.99, "growth_for_these_energies": {"chemical_potentials_from_elements_at_0_K_eV": {"Zr": -18.04, "Bi": -8.89}, "in_equilibrium_with": ["solid BiF₃ from the Materials Project", "solid ZrF₄ from the Materials Project"]}, "unpaired_electrons": {"+1": null, "0": 1, "-1": 0}, "capture_of_a_carrier": {"charge_before": -1, "captures": "hole", "zero_phonon_line_eV": 2.77, "relaxation_energy_eV": null, "mean_phonon_energy_meV": null, "huang_rhys_factor": null, "classical_barrier_to_nonradiative_capture_eV": null, "emission_peak_if_radiative_eV": null, "emission_width_at_300_K_eV": null}}, "ground_state": {"method": "r²SCAN+rVV10", "program": "our DFT code", "energy_above_hull_meV_per_atom": 0, "magnetic_order": "none"}, "notes_on_the_results": {"notes": ["Aligned by the mean electrostatic potential, HSE06's valence-band top lies 1.08 eV below r²SCAN+rVV10's, and its conduction-band bottom 0.39 eV above r²SCAN+rVV10's, whose gap is 2.65 eV with the supercell's settings. These values leave out spin–orbit coupling, which widens the ground state's gap by 0.04 eV. Unless it is said below, a deep level stays put while those edges move, so its depth changes by that edge's shift.", "The formation energies and levels are from single points in our DFT code with r²SCAN+rVV10, at the same k-point, on the structures that VASP relaxed: the perfect cell's and the defect's at charges of +1, 0 and −1. The elements' energies are our DFT code's too, as the chemical potentials are. The structures, the spins, the orbitals that decide which states count and the relaxation that follows a capture are VASP's. So are r²SCAN's own gap and band edges above, and the energy by which the perfect crystal traps a carrier, which therefore compares only roughly with the energies here.", "At a charge of −1, it has 6 F at 1.98 to 2.14 Å, where Bi had 6 F at 1.97 to 2.13 Å. At a charge of 0, with one unpaired electron and 97% of the atoms' spin on two F, it has 6 F at 1.90 to 2.12 Å, where Bi had 6 F at 1.97 to 2.13 Å, and lies 0.4 Å off the site. At a charge of +1, it has 5 F at 1.89 to 2.27 Å, where Bi had 6 F at 1.97 to 2.13 Å (of which 2 F are now 2.56 to 2.62 Å away), and lies 1.0 Å off the site, and 4 F atoms have moved 0.6 to 0.7 Å off their sites, and two F have formed a bond of 1.44 Å.", "By these energies the crystal can't form from F₂ at 1000 K and 1 bar (−1.09 eV for F), so the growth that needs the least of that gas is taken, whether or not it is the best.", "At a charge of −1 the defect can capture a hole from the valence-band top, which frees 2.77 eV. The energy that the atoms then give to phonons is uncertain, since before they move the captured carrier may lie partly in a band, so it isn't given, and nor is what follows from it. Any error in HSE06's gap passes into these energies. Transitions within Zr's own d or f shells weren't calculated. The hole is taken from its band's edge, though by this method it first traps itself in this crystal, by 1.24 eV, which would lower the zero-phonon line by as much.", "By this method, the last hole at a charge of +1 is bound hardly more deeply, if at all, than one that traps itself in the perfect crystal, which gains 1.24 eV with its self-interaction avoided. So it may belong or pass to the host, and that charge may not be stable. This Zr has no valence electron left to give once the defect's charge is −1, so at +1 the further holes are on the host's atoms. Only the nearest neighbours are listed, so longer bonds may be left out. In such a compound of Bi, HSE06's gap may be too wide as well as too narrow, and the levels' depths err with it. The edges' error also passes into the formation energies of charged states, and of those with a shallow or localised carrier.", "With two or more holes, this defect may have a lower structure than the search found, since the atoms around it can then bond or move in more ways than were tried. So the values that this is likeliest to change aren't given, and the others are for the structures that were found.", "The remaining notes are on the crystal's structure and ground state.", "Its volume ends 8% smaller than in the measured structure from which it began. The calculation leaves out thermal and zero-point expansion.", "Learned potentials relaxed some other structures of this formula and put them higher, and DFT didn't calculate them, so one may still be lower."]}, "run_times": {"this_property": ["Our DFT code, r²SCAN single point, 2 runs (6 atoms): 6 s (108 k-points) and 7 s (500 k-points) on 4 vCPUs (AMD EPYC).", "Our DFT code, r²SCAN single point with band energies, 3 runs (6 atoms): from 6 s (108 k-points, bands at 16 k-points) to 7 s (7×7×7 k-mesh, bands at 4 k-points) on 4 vCPUs (AMD EPYC), summing to 20 s.", "Our DFT code, HSE06 single point with band energies (6 atoms, 6×6×6 k-mesh, bands at 1 k-point): 26 s on 16 vCPUs (AMD EPYC).", "Our DFT code, r²SCAN DFPT Γ-point phonons, permittivity and Born charges with their ground state (6 atoms, 108 k-points, further k-points of its own for the field's response): 26 s on 4 vCPUs (AMD EPYC).", "pydefect, finite-size charge corrections, 10 runs: 2 to 4 s each on 4 vCPUs (AMD EPYC), summing to 28 s.", "Our DFT code, r²SCAN+rVV10 single point, 4 runs (60 atoms, 1 k-point): from 43 s to 90 s (spin-polarised) on 4 vCPUs (Intel Xeon), summing to 3.9 min.", "Our DFT code, r²SCAN+rVV10 single point with band energies (6 atoms, 7×7×7 k-mesh, bands at 4 k-points): 12 s on 4 vCPUs (Intel Xeon).", "Its runs, timed or not, include those on the perfect crystal, and any on an element, but not those behind its hull of competing phases."]}}